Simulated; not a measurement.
{"formula": "NiPd2Au", "space_group": "P4/mmm", "property": "altermagnetism and spin splitting", "method": {"name": "r²SCAN", "program": "dft", "known_error": "Its classing of a given order agreed with a second analysis for all 137 antiferromagnets in our tests, so it is as sure as the calculated order and structure."}, "notes": ["The values leave out spin–orbit coupling.", "The remaining notes are on the crystal's structure and ground state.", "r²SCAN can give a metal moments that are too large, or that the real one lacks, and can choose the wrong order."], "caution": "The crystal's structure or ground state is in some doubt; see the notes after the results.", "values": {"is_altermagnet": false, "largest_spin_moment_within_a_sphere_μB": 1.02}, "structure": {"cell": {"a": 3.878, "c": 3.907}, "sites": [["Ni", "1a", 0, 0, 0], ["Pd", "2e", 0, 0.5, 0.5], ["Au", "1c", 0.5, 0.5, 0]], "relaxed_in": "r²SCAN", "starting_structure": "a calculated one from the Alexandria database"}, "ground_state": {"method": "r²SCAN", "program": "dft", "energy_above_hull_meV_per_atom": 76, "magnetic_order": "antiferromagnetic"}, "notes_on_the_results": {"notes": ["In the calculated order, spins are opposed in half of the Ni–Ni pairs at 3.88 Å and in none at 3.91 Å. The real crystal's pattern can be another.", "It isn't an altermagnet, since a translation takes one spin's atoms to the other's, which makes the two spins' bands the same at every k-point. None of the orders that were searched is one.", "The remaining notes are on the crystal's structure and ground state.", "A non-collinear magnetic order, of which none was calculated, is likely to be lower."]}}